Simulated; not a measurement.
{"formula": "Cu5Zn", "space_group": "Amm2", "property": "plasma frequency and Fermi velocity", "method": {"name": "r²SCAN", "program": "The DFT code and BoltzTraP2 26.3.1", "known_error": "In our tests on 28 metals, its plasma frequencies missed the measured ones by 13% in the median and were mostly too high, most of all in the magnets Fe and FeSn, at 1.7 and 2.6 times the measured."}, "notes": ["BoltzTraP2 interpolated the bands from 1206 irreducible k-points. The sums over the Fermi surface are at 300 K, without spin–orbit coupling. The plasma frequency is Drude's, unscreened. All electrons are taken to have one mean free path λ, which isn't calculated. Correlations that make electrons heavier are left out."], "structure": {"cell": {"a": 4.166, "b": 2.566, "c": 13.19}, "sites": [["Cu", "2a", 0, 0, 0], ["Cu", "2a", 0, 0, 0.3304], ["Cu", "2a", 0, 0, 0.6653], ["Cu", "2b", 0.5, 0, 0.1126], ["Cu", "2b", 0.5, 0, 0.7763], ["Zn", "2b", 0.5, 0, 0.4442]], "relaxed_in": "r²SCAN", "starting_structure": "a calculated one from the Alexandria database"}, "values": {"plasma_frequency_eV": 8.01, "rms_fermi_velocity_1e5_m_per_s": 10.1, "resistivity_times_mean_free_path_1e-16_ohm_m2": 8.06, "lowest_plasma_frequency_eV": 7.6, "highest_plasma_frequency_eV": 8.57, "resistivity_times_mean_free_path_along_best_axis_1e-16_ohm_m2": 7.48, "resistivity_times_mean_free_path_along_worst_axis_1e-16_ohm_m2": 9.29}, "ground_state": {"method": "r²SCAN", "program": "dft", "energy_above_hull_meV_per_atom": 13, "magnetic_order": "none"}, "notes_on_the_results": {"notes": ["The plasma frequency is 8.57 eV along a, 7.83 along b and 7.60 along c, with a root mean square of 8.01. On their own k-mesh, these sums have 0.28 states per eV and atom at the Fermi level.", "The resistivity times λ is 7.48 × 10⁻¹⁶ Ω m² along a, 7.62 along b and 9.29 along c, with a harmonic mean of 8.06.", "The remaining notes are on the crystal's structure and ground state.", "Another structure of this formula, one from Alexandria in space group C2/m, lies 12 meV per atom below the crystal."]}, "run_times": {"this_property": ["r²SCAN single point with band energies, 3 runs (6 atoms, 630 k-points): from 34 s (bands at 190 k-points) to 39 s (bands at 320 k-points) on 4 vCPUs (Intel Xeon), summing to 1.8 min.", "r²SCAN single point with band energies, 2 runs (6 atoms, 630 k-points): 16 s (bands at 1,206 k-points) and 17 s (bands at 468 k-points) on 16 vCPUs.", "BoltzTraP2, band interpolation and Boltzmann transport, 3 runs (6 atoms): from 14 s (5 bands, 190 irreducible k-points) to 17 s (6 bands, 1,206 irreducible k-points) on 4 vCPUs (Intel Xeon), summing to 47 s.", "Together these used 19 vCPU-minutes."]}}